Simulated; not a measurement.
{"formula": "HfNI", "space_group": "R-3m", "property": "effective masses", "method": {"name": "r²SCAN+rVV10 without spin–orbit coupling or phonons, as the bare bands' conductivity masses, averaged over each edge's carriers at 300 K", "program": "The DFT code and BoltzTraP2 26.3.1", "known_error": "In our tests against HSE06 with spin–orbit coupling, r²SCAN's mean masses were 8% off for the electrons of 12 semiconductors and 13% off for the holes of nine, which were mostly too light."}, "notes": ["A carrier's mass is the harmonic mean over directions.", "The distance to the next band is the least at one k-point, among the states within 0.1 eV of the edge.", "Spin–orbit coupling on its heavy atoms can change the masses markedly.", "Spin–orbit coupling splits a degenerate valence top, and can make the holes' density-of-states mass lighter.", "Coordinates of k are in the reciprocal axes of the conventional cell.", "The remaining notes are on the crystal's structure and ground state.", "A real form can lie above another if it is made at high pressure or temperature. DFT can also misrank two forms, as r²SCAN puts rutile above anatase, and hcp Co above bcc.", "The gap in r²SCAN+rVV10 is typically 20 to 30% too narrow, by our tests.", "With spin–orbit coupling a gap in r²SCAN+rVV10 is usually too narrow, so it needn't be nearer the real one than the gap without."], "caution": "The crystal's structure or ground state is in some doubt; see the notes after the results.", "values": {"electron_mass_mₑ": 0.93, "electron_masses_by_direction_mₑ": {"in the ab plane": 0.63, "along c": 14}, "electron_density_of_states_mass_mₑ": 3.0, "effective_density_of_conduction_states_at_300_K_per_cm3": 1.3e+20, "conduction_bottom_at": "near k = (0.33, 0.32, 0.34)", "distance_to_the_next_conduction_band_eV": 1.34, "hole_mass_mₑ": 0.81, "hole_masses_by_direction_mₑ": {"in the ab plane": 0.6, "along c": 2.6}, "hole_density_of_states_mass_mₑ": 1.5, "effective_density_of_valence_states_at_300_K_per_cm3": 4.8e+19, "valence_top_at": "zone-boundary point k = (0, 0, 1.5)", "distance_to_the_next_valence_band_eV": 0.0}, "structure": {"cell": {"a": 3.688, "c": 31.475}, "sites": [["Hf", "6c", 0, 0, 0.2068], ["N", "6c", 0, 0, 0.1392], ["I", "6c", 0, 0, 0.3901]], "relaxed_in": "r²SCAN+rVV10", "starting_structure": "a calculated one from the Materials Project"}, "ground_state": {"method": "r²SCAN+rVV10", "program": "dft", "energy_above_hull_meV_per_atom": 40, "magnetic_order": "none"}, "notes_on_the_results": {"notes": ["Two bands meet at the valence top.", "The remaining notes are on the crystal's structure and ground state.", "The crystal lies 40 meV per atom above another structure of this formula, one built by analogy with a form of ZrNI, in space group Pmmn."]}, "run_times": {"this_property": ["r²SCAN+rVV10 single point with band energies, 4 runs (6 atoms, 100 k-points): from 6 s (bands at 1 k-point) to 15 s (bands at 49 k-points) on 4 vCPUs (AMD EPYC), summing to 46 s.", "r²SCAN+rVV10 single point with band energies, 3 runs (6 atoms, 100 k-points): from 8 s (bands at 320 k-points) to 11 s (bands at 251 k-points) on 16 vCPUs (AMD EPYC), summing to 27 s.", "BoltzTraP2, band interpolation and Boltzmann transport (6 atoms, 6 bands, 476 irreducible k-points): 23 s on 4 vCPUs (AMD EPYC).", "Together these used 12 vCPU-minutes."]}}